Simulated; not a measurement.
{"material": "LaOs4P12", "space_group": "Im-3 (204)", "method": "Plane-wave PAW DFT in our DFT code, on a perfect, fully ordered crystal, which may really be disordered, or stable only at another pressure or temperature. The main method, r²SCAN, relaxed it at 0 K within its space group, and searched its primitive cell for a lower electronic or magnetic state. Its Fermi surface is in r²SCAN, PBEsol, LAK (the meta-GGA of Lebeda, Aschebrock and Kümmel), HSE06 and r²SCAN with spin–orbit coupling, all from that structure and any moments, with no further search. Spin–orbit coupling is left out unless it's named. The interpolated bands were cut into sheets at a row of energies, for a thermal mean at 295 K, and Chambers's formula was summed over the electrons' semiclassical orbits on them, without magnetic breakdown. Except in any section on phonons, the scattering isn't calculated. Every state is assumed to have either the same mean free path λ or the same relaxation time, whose size then cancels from the weak-field Hall coefficient.", "definitions": "The Hall tensor R is that of E = (R B) × J, and is negative for electrons. Its mean is a third of its trace. The Hall density is 1/|eR|, from that mean, and counts the carriers only for a single round pocket. ρλ is the resistivity times an equal path, and its mean is that of the mean conductivity. The Hall mobility is the size of the mean R over the mean resistivity, so in an anisotropic metal it mixes directions. It's left out where the anisotropy is extreme, or puts it above the mobility for every choice of axes. The ballistic conductance is per area of the named plane. x lies along a, y in the plane of a and b, and z at right angles to both.", "tests": "Our tests, as shares of a Hall tensor's largest component (or of 0.5e-10 m³/C, if that is more), for assumed scattering: in the main method, finer meshes and sheets moved about 4,000 metals' tensors at 0 K by a median 0.3%, about one in 100 by over 10%, and the worst by 56%. Our own sum over the triangles stands in for the orbits where the usual sheets failed, where ρλ differs over tenfold between directions, or where the tensors at 0 and 295 K lie very far apart. In PBEsol, VASP with BoltzTraP2 repeated 131 cells of up to 8 atoms within a median 2.5% for equal paths and 5% for equal times, though a tenth were over about 20% off, and the worst 73%. The finer settings moved the mean transverse magnetoresistance at 100 T nm by a median 0.3% of itself and up to 20%, where it's over 0.001%. HSE06's k-mesh is twice as coarse as the others', and neither it nor the phonons' meshes were tested.", "lab_check": "Our Hall coefficients missed their lab check, which was fixed beforehand for equal paths. In 15 nonmagnetic compounds at room temperature, two of them silicides and none an aluminide, the main method's differed from the measured ones by a median 59%, with one sign wrong, and 5 of 14 elements' signs were wrong too. For equal times the compounds' differed by 57%, with no sign wrong. With the phonons' own scattering they differed by 39%, with no sign wrong, in the 14 that gave a value. Most of the measurements are of films or were read off figures, and three doubtful ones were left out. Other studies of three of our worst misses, which we looked for only afterwards, differ from those used by up to tenfold and lie nearer to ours, so these figures may overstate our errors up to twofold.", "series": ["Crystals in Im-3 with 1 La, 12 P and 4 X in the primitive cell: Hall coefficients", "Crystals in Im-3 with 1 La, 4 Os and 12 X in the primitive cell: Hall coefficients"], "with_the_phonons'_scattering": "Its phonons weren't calculated, so its stability is unchecked too.", "Hall_coefficient_at_295_K_for_assumed_scattering_1e-10_m3_C": {"r²SCAN": {"equal_mean_free_paths": 8.98, "equal_relaxation_times": 14.9}, "PBEsol": {"equal_mean_free_paths": 9.08, "equal_relaxation_times": 15.1}, "LAK": {"equal_mean_free_paths": 9.46, "equal_relaxation_times": 15.6}, "HSE06": {"equal_mean_free_paths": 8.67, "equal_relaxation_times": 13.8}, "r²SCAN with spin–orbit coupling": {"equal_mean_free_paths": 9.79, "equal_relaxation_times": 16.9}}, "its_mean_for_equal_paths": {"sign": "All 5 methods with a value have it positive, though they share that assumption.", "range_across_methods_1e-10_m3_C": 1.12, "as_percent_of_their_mean_size": 12.0}, "from_that_mean": {"r²SCAN": {"sign": "as of holes", "Hall_density_1e22_per_cm3": 0.695, "Hall_density_per_atom": 0.109, "Hall_mobility_for_each_nm_of_path_cm2_V_s": 2.06}, "PBEsol": {"sign": "as of holes", "Hall_density_1e22_per_cm3": 0.687, "Hall_density_per_atom": 0.108, "Hall_mobility_for_each_nm_of_path_cm2_V_s": 2.09}, "LAK": {"sign": "as of holes", "Hall_density_1e22_per_cm3": 0.66, "Hall_density_per_atom": 0.104, "Hall_mobility_for_each_nm_of_path_cm2_V_s": 2.2}, "HSE06": {"sign": "as of holes", "Hall_density_1e22_per_cm3": 0.72, "Hall_density_per_atom": 0.113, "Hall_mobility_for_each_nm_of_path_cm2_V_s": 1.93}, "r²SCAN with spin–orbit coupling": {"sign": "as of holes", "Hall_density_1e22_per_cm3": 0.638, "Hall_density_per_atom": 0.1, "Hall_mobility_for_each_nm_of_path_cm2_V_s": 2.34}}, "by_band_in_r²SCAN_for_equal_paths": {"about": "The bands near the Fermi level, upwards in energy, but for those with next to no part. Two that a screw axis sticks together on a face of the zone count as one.", "bands": [{"percent_of_the_conductivity": 0.0, "part_of_the_mean_Hall_coefficient_1e-10_m3_C": 0.027}, {"percent_of_the_conductivity": 0.0, "part_of_the_mean_Hall_coefficient_1e-10_m3_C": 0.04}, {"percent_of_the_conductivity": 13.2, "part_of_the_mean_Hall_coefficient_1e-10_m3_C": 4.57}, {"percent_of_the_conductivity": 86.8, "part_of_the_mean_Hall_coefficient_1e-10_m3_C": 4.34}]}, "magnetoresistance": {"about": "The rise of the resistivity in a field, in % and to no finer than 0.001, for equal paths. It depends only on the field times the path. A mean is over fields and currents along x, y and z. These values have no lab check.", "transverse_mean": {"r²SCAN": {"100 T nm": 0.78, "1000 T nm": 31.0}, "PBEsol": {"100 T nm": 0.9, "1000 T nm": 33.0}, "LAK": {"100 T nm": 0.73, "1000 T nm": 29.0}, "HSE06": {"100 T nm": 0.73, "1000 T nm": 29.0}, "r²SCAN with spin–orbit coupling": {"100 T nm": 0.81, "1000 T nm": 31.0}}, "longitudinal_mean": {"r²SCAN": {"100 T nm": 0.49, "1000 T nm": 22.0}, "PBEsol": {"100 T nm": 0.5, "1000 T nm": 21.0}, "LAK": {"100 T nm": 0.5, "1000 T nm": 21.0}, "HSE06": {"100 T nm": 0.43, "1000 T nm": 19.0}, "r²SCAN with spin–orbit coupling": {"100 T nm": 0.55, "1000 T nm": 22.0}}}, "Fermi_surface": {"r²SCAN": {"rho_lambda_1e-16_ohm_m2": 43.5, "mean_speed_1e5_m_s": 2.62, "ballistic_conductance_1e15_S_m2": {"(001)": 0.167, "(110)": 0.173, "(111)": 0.177}}, "PBEsol": {"rho_lambda_1e-16_ohm_m2": 43.4, "mean_speed_1e5_m_s": 2.52, "ballistic_conductance_1e15_S_m2": {"(001)": 0.167, "(110)": 0.173, "(111)": 0.177}}, "LAK": {"rho_lambda_1e-16_ohm_m2": 42.9, "mean_speed_1e5_m_s": 2.63, "ballistic_conductance_1e15_S_m2": {"(001)": 0.169, "(110)": 0.175, "(111)": 0.18}}, "HSE06": {"rho_lambda_1e-16_ohm_m2": 44.9, "mean_speed_1e5_m_s": 2.88, "ballistic_conductance_1e15_S_m2": {"(001)": 0.161, "(110)": 0.168, "(111)": 0.172}}, "r²SCAN with spin–orbit coupling": {"rho_lambda_1e-16_ohm_m2": 41.9, "mean_speed_1e5_m_s": 2.39, "ballistic_conductance_1e15_S_m2": {"(001)": 0.173, "(110)": 0.179, "(111)": 0.184}}}, "at_0_K": {"Hall_coefficient_1e-10_m3_C": {"r²SCAN": {"equal_mean_free_paths": 8.36, "equal_relaxation_times": 13.6}, "PBEsol": {"equal_mean_free_paths": 8.21, "equal_relaxation_times": 13.6}, "LAK": {"equal_mean_free_paths": 8.71, "equal_relaxation_times": 14.1}, "HSE06": {"equal_mean_free_paths": 8.25, "equal_relaxation_times": 12.8}, "r²SCAN with spin–orbit coupling": {"equal_mean_free_paths": 8.88, "equal_relaxation_times": 14.3}}, "largest_change_of_a_component_with_finer_meshes_and_sheets_in_r²SCAN": {"equal_mean_free_paths": {"1e-10_m3_C": 0.007, "percent_of_the_largest_component": 0.1}, "equal_relaxation_times": {"1e-10_m3_C": 0.006, "percent_of_the_largest_component": 0.0}}}, "copper_calculated_likewise": {"Hall_coefficient_at_295_K_1e-10_m3_C": {"with_the_phonons'_scattering": {"r²SCAN": -0.399, "PBEsol": -0.389, "RPBE": -0.477}, "equal_mean_free_paths": {"r²SCAN": -0.357, "PBEsol": -0.358, "LAK": -0.35, "HSE06": -0.375}, "equal_relaxation_times": {"r²SCAN": -0.452, "PBEsol": -0.453, "LAK": -0.444, "HSE06": -0.472}}, "transverse_magnetoresistance_at_100_T_nm_percent": {"r²SCAN": 0.027, "PBEsol": 0.027, "LAK": 0.027, "HSE06": 0.028}}, "structure_in_r²SCAN": {"conventional_cell": {"lengths_A": [8.111, 8.111, 8.111], "angles_deg": [90.0, 90.0, 90.0]}, "primitive_vectors_A": [[-4.0555, 4.0555, 4.0555], [4.0555, -4.0555, 4.0555], [4.0555, 4.0555, -4.0555]], "fractional_sites": [["La", 0.0, 0.0, 0.0], ["Os", 0.5, 0.5, 0.5], ["Os", 0.0, 0.0, 0.5], ["Os", 0.0, 0.5, 0.0], ["Os", 0.5, 0.0, 0.0], ["P", 0.5011, 0.3574, 0.1437], ["P", 0.2137, 0.3574, 0.8563], ["P", 0.7863, 0.6426, 0.1437], ["P", 0.4989, 0.6426, 0.8563], ["P", 0.1437, 0.5011, 0.3574], ["P", 0.8563, 0.2137, 0.3574], ["P", 0.1437, 0.7863, 0.6426], ["P", 0.8563, 0.4989, 0.6426], ["P", 0.3574, 0.1437, 0.5011], ["P", 0.3574, 0.8563, 0.2137], ["P", 0.6426, 0.1437, 0.7863], ["P", 0.6426, 0.8563, 0.4989]]}, "run_times": ["r²SCAN relaxation of the crystal, with a search for lower electronic states, in our DFT code (17 atoms): 312 s on 32 vCPUs (Intel Xeon).", "r²SCAN Fermi sheets at 295 K, with their orbits in a magnetic field, in our DFT code (17 atoms): 75 s on 16 vCPUs (AMD EPYC).", "r²SCAN Fermi sheets at 0 K, with their orbits in a magnetic field, in our DFT code, 2 runs (17 atoms): 21 to 62 s each on 16 vCPUs (AMD EPYC, Intel Xeon).", "PBEsol Fermi sheets at 295 K, with their orbits in a magnetic field, in our DFT code (17 atoms): 76 s on 16 vCPUs (AMD EPYC).", "PBEsol Fermi sheets at 0 K, with their orbits in a magnetic field, in our DFT code (17 atoms): 14 s on 16 vCPUs (AMD EPYC).", "LAK Fermi sheets at 295 K, with their orbits in a magnetic field, in our DFT code (17 atoms): 88 s on 16 vCPUs (Intel Xeon).", "LAK Fermi sheets at 0 K, with their orbits in a magnetic field, in our DFT code (17 atoms): 65 s on 16 vCPUs (Intel Xeon).", "HSE06 Fermi sheets at 295 K, with their orbits in a magnetic field, in our DFT code (17 atoms): 102 s on 16 vCPUs (Intel Xeon).", "HSE06 Fermi sheets at 0 K, with their orbits in a magnetic field, in our DFT code (17 atoms): 105 s on 16 vCPUs (Intel Xeon).", "r²SCAN with spin–orbit coupling Fermi sheets at 295 K, with their orbits in a magnetic field, in our DFT code (17 atoms): 237 s on 16 vCPUs (Intel Xeon).", "r²SCAN with spin–orbit coupling Fermi sheets at 0 K, with their orbits in a magnetic field, in our DFT code (17 atoms): 151 s on 16 vCPUs (Intel Xeon)."]}